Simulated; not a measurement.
{"formula": "Sm5Ru19P12", "space_group": "P-62m", "property": "Bader charges", "method": {"name": "r²SCAN, with Bader's analysis of the density", "program": "our DFT code", "known_error": "In our tests on ten compounds of lanthanides with 4f in the core, our DFT code's charge on the lanthanide was 0.03 to 0.08 e higher than VASP's, and no other element's differed by more."}, "notes": ["Sites are numbered by element in the order of the structure's list, and are given only where an element's atoms differ by 0.05 e or more.", "A Bader charge is not an oxidation state: in a salt it's usually smaller, and in an alloy it also counts how the atoms share the space.", "Our own script averages the atoms' charges, and gives any maximum of the density on a bond between two like atoms of a non-metal or metalloid to those atoms.", "Electrons between the atoms, as in an electride, count as an atom's unless the density has a maximum there.", "The remaining notes are on the crystal's structure and ground state.", "Sm is calculated as trivalent, with its 4f electrons held in the core, so their moment and levels are left out. Its PAW file is pslibrary's, regenerated with an added f projector that was set by agreement with VASP."], "values": {"mean_charges_e": {"Sm": 1.61, "Ru": -0.16, "P": -0.42}, "charges_of_unlike_sites_e": {"Ru1": -0.78, "Ru2": 0.1, "Ru3": -0.17, "Ru4": -0.2, "Ru5": -0.15, "P1": -0.4, "P2": -0.54, "P3": -0.36}, "mean_basin_volumes_Å3": {"Sm": 16.3, "Ru": 15.4, "P": 13.7}}, "structure": {"cell": {"a": 12.504, "c": 3.985}, "sites": [["Sm", "2c", "1/3", "2/3", 0], ["Sm", "3g", 0.1841, 0, 0.5], ["Ru", "1a", 0, 0, 0], ["Ru", "3f", 0.555, 0, 0], ["Ru", "3g", 0.7159, 0, 0.5], ["Ru", "6j", 0.1849, 0.8068, 0], ["Ru", "6k", 0.1247, 0.492, 0.5], ["P", "3f", 0.3746, 0, 0], ["P", "3f", 0.8134, 0, 0], ["P", "6k", 0.1715, 0.6952, 0.5]], "relaxed_in": "r²SCAN", "starting_structure": "a calculated one from the Materials Project"}, "ground_state": {"method": "r²SCAN", "program": "our DFT code", "energy_above_hull_meV_per_atom": 0, "magnetic_order_without_4f_moments": "none"}, "run_times": {"this_property": ["Our DFT code, r²SCAN single point with Bader charges (36 atoms, 208 k-points): 90 s on 16 vCPUs (AMD EPYC)."]}}